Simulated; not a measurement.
{"fragment": "SiH3Cl", "formula": "SiH3Cl", "covered_by": "PF3*, 5 in the cell, or 4.3 a nm²", "face": "CoSi(100)", "about": "Part of a network of reactions for the thermal atomic layer deposition of CoSi on itself. The slab was cut from the crystal at rev-vdW-DF2's lattice (a = 4.419 Å), and is 7.5 Å thick, with its lowest 50% of atoms held and Co and Si outermost. In rev-vdW-DF2 it had the lowest surface energy, by only 1 to 3%, of 29 endings of 6 low-index faces that aren't polar, each in its smallest cell, at chemical potentials midway between those of the film's equilibria with its two neighbouring solids. In rev-vdW-DF2's tests of this slab with Cl, CO and an adatom, a finer k-mesh than the energies' moved an energy of adsorption by up to 0.008 eV (0.5%), a wider cell (where the site was the same) by 0.005 eV (0.3%), and more held layers by 0.01 eV (0.7%), where the percentages are of those energies' mean size. The clean slab has no moment in rev-vdW-DF2, but r²SCAN+rVV10 has a magnetic state that is 20 meV an atom lower, which isn't used.", "method": "Plane-wave PAW DFT in our DFT code. rev-vdW-DF2 made the structures and vibrations, from starts that learned potentials proposed, and r²SCAN+rVV10, optB88-vdW and RPBE are single points on those structures. optB88-vdW is close kin to rev-vdW-DF2, so their agreement shows little. RPBE has no dispersion, so it binds large fragments too weakly, to the slab and to each other. A star marks what is adsorbed. Energies are electronic, with no zero-point energy unless they say so. PET-MAD ran with D3 dispersion. The slab is Co48Si48, with its lowest 48 atoms held, in a cell of 1.17 nm² by 27.5 Å, with a dipole correction. Its k-mesh is 2×2 shifted for structures and 3×3 for energies, which are extrapolated from a Gaussian smearing of 0.2 eV. Each energy had a search for lower electronic states. rev-vdW-DF2's also tested for a magnet, and the other methods have spin only where it found one. In a bond or a structure the slab's atoms are marked (s) and the layer's (l), and z is from the slab's highest atom under the layer alone. Atoms count as bonded within 1.22 times the sum of their covalent radii plus 0.1 Å, and hollows of different stacking aren't told apart. Wavenumbers are with the slab held still, so by the reduced mass the stretch of a bond to one of its atoms is too low, by up to about half where that atom is much the lighter. The layer is held still too, so the stretch of a heavy atom's bond to one of its light atoms can be several times too low. The layer's copies are spectators, and whatever the equation names is added to them. Every structure has that same count, which stay whole on the slab but are arranged anew, and its energy is taken against the layer alone, as its own search arranged it, which needn't be the lowest way. What is added can squeeze the spectators into the rest of a small cell, which can cost more than on a wide face at this coverage. Only a metal atom that is added, bare or in a complex, may bond to spectators, and not if one of its ligands is their like. Any other bond to one counts as another species, and so as another step. Whether such a layer would form, or last at a process's temperature, isn't tested here.", "the_layer_alone_in_rev-vdW-DF2": {"copies_by_their_bonds": {"P to 1 Co": 5}}, "known_errors": ["Against 9 binding energies of H, O and small molecules on Ru, Rh and Ir, derived from measurements, the mean absolute error was 0.33 eV (29% of the mean size) in rev-vdW-DF2, 0.49 (43%) in r²SCAN+rVV10, 0.33 (29%) in optB88-vdW and 0.29 (25%) in RPBE. In rev-vdW-DF2, all of them were too strong. RPBE's error is mostly that of NH₃ and two alkanes, which it binds too weakly or not at all. In rev-vdW-DF2, 7 differences between them of over 0.2 eV (0.61 on average) were 25% off, and 100% had the right sign. So rev-vdW-DF2 missed our pass mark (0.2 eV and 25%, with differences under 50% off and 85% right in sign). Trends between faces are barely tested. No measured case had a halogen, a precursor or a large ligand, or was on Mo or a compound.", "That check is of clean faces. Among spectators only two values were checked, water's binding among O on Ru and CO's barrier to burning among O on Rh (with 0.44 of a layer, against the measured 0.5), and the mean absolute error was 0.18 eV (20% of the mean size) in rev-vdW-DF2, 0.33 (37%) in r²SCAN+rVV10, 0.18 (21%) in optB88-vdW and 0.27 (30%) in RPBE. These are too few for a pass.", "A lower arrangement may exist. A fragment that is no step's reactant has seldom had such a start.", "Of 161 random states and tops on covered faces, a search twice as long from another seed found one lower by over 0.1 eV for 29 (18%), by 1.12 eV at most, and only a higher one for 25. It found one for 1 of the 2 that had none.", "In 14 random cases with no spin in the narrower cells, VASP's r²SCAN+rVV10 gave the saddles' heights over their two ends within 0.008 eV of this program's on average (1.0% of their mean size), and 0.04 eV at worst."], "search": "The learned potential PET-MAD relaxed 56 starts, and then 32 changes to the lowest. The starts brought the free molecule down onto the layer or into a hole in it, or took its poses from the clean face, so a lower form may lie behind a barrier. Some were set aside, as a spectator rose out of contact with the slab (5 starts); it broke up (4 starts); it bonded to a spectator (1 start). Another learned potential relaxed the lowest again. DFT relaxed 6 of the proposed structures.", "reaction": "SiH3Cl(g) → SiH3Cl*", "its_energy_eV": {"covered": {"rev-vdW-DF2": -1.08, "r²SCAN+rVV10": -1.32, "optB88-vdW": -1.1, "RPBE": 0.0, "range": "1.32 eV, 151% of their mean size (0.24 eV without RPBE)", "signs": "too near zero to tell"}, "clean": {"rev-vdW-DF2": -1.57, "r²SCAN+rVV10": -1.78, "optB88-vdW": -1.49, "RPBE": -0.74}}, "rise_from_the_clean_face_eV": {"rev-vdW-DF2": 0.48, "r²SCAN+rVV10": 0.46, "optB88-vdW": 0.4, "RPBE": 0.74, "range": "0.34 eV, 65% of their mean size (0.08 eV without RPBE)", "signs": "agree"}, "entrance": {"about": "A rough estimate of what it costs to get through the layer. PET-MAD pressed the molecule through the layer onto the slab and lifted it off in several ways, and DFT relaxed only the highest point of the lowest one or two, with the height of its centre held and springs that keep its bonds from stretching far, which can raise it. A point whose layer then moved by over 0.8 Å is passed over, so the easiest way in may be lower. It lay 1.9 Å from the slab. That is no saddle, it includes any rearranging of the layer, and the factor has no entropy. In rev-vdW-DF2 it takes 1.0 eV/Å to hold it there, so it's on a steep slope, and the top lies elsewhere. The layer moved by up to 0.5 Å in that relaxation, so a point further in may lie higher.", "above_the_free_molecule_eV": {"r²SCAN+rVV10": 0.01, "optB88-vdW": 0.29, "RPBE": 1.63, "signs": "too near zero to tell"}, "°C": [200, 300, 400], "log10_Boltzmann_factor": {"rev-vdW-DF2": [-2.7, -2.2, -1.9], "r²SCAN+rVV10": [-0.1, -0.1, -0.1], "optB88-vdW": [-3.1, -2.5, -2.2], "RPBE": [-17.3, -14.3, -12.2], "range": [17.2, 14.2, 12.1], "range_without_RPBE": [3.0, 2.4, 2.1]}}, "in_rev-vdW-DF2": {"bonded": "Si to 1 Co; H to 1 Co", "bonded_on_the_clean_face": "Si to 1 Co; H to 1 Co; Cl to 1 Co", "bonds_to_the_slab_Å": {"Si1–Co(s)": [2.37], "H4–Co(s)": [1.52]}, "own_bonds_Å": {"Si1–H2": 1.49, "Si1–H3": 1.49, "Si1–H4": 1.74, "Si1–Cl5": 2.09}, "bader_charge_e": 0.02, "bader_charges_e": {"Si1": 2.38, "H2": -0.63, "H3": -0.63, "H4": -0.39, "Cl5": -0.71}, "work_function_eV": {"the_layer_alone": 5.52, "with_it": 5.69}, "wavenumbers_cm-1": "53 70 103 137 251 276 489 551 738 779 872 969 1848 2129 2161", "to_the_nearest_spectators_Å": ["H2–F(l) 3.14", "Si1–F(l) 3.17", "Cl5–F(l) 3.29"], "structure_Å": "Si1 0.00 0.00 2.19; H2 1.45 -0.31 2.33; H3 -0.28 1.46 2.24; H4 -0.95 -1.23 1.39; Cl5 -0.84 -0.73 3.95; Co(s) -0.63 -0.68 0.00; F(l) 4.52 -0.17 2.94; F(l) 2.15 2.11 3.20; F(l) -3.56 -1.92 2.51"}, "doubts": ["Some of these results are doubtful; see the notes after them."], "notes_on_the_results": {"doubts": ["On PET-MAD 6 of 56 starts of SiH3Cl* broke up, so it may split where it reaches the slab, as most of those starts put it in a ready hole in the layer. Its state is only the lowest that stayed whole.", "On PET-MAD 18 of 40 starts of SiH3Cl* on the clean face broke up, so it may split as it lands. Its state is only the lowest that stayed whole."]}, "run_times": ["a search for a fragment's layers with the learned potential PET-MAD (132 atoms): 3,594 s on 16 vCPUs (AMD EPYC).", "anneals by molecular dynamics, and relaxations with a learned potential, and not DFT (116 atoms): 90 s on one shared H100.", "relaxations with a learned potential, and not DFT, 2 runs (116 to 121 atoms): 1 to 2 s each on one shared H100.", "rev-vdW-DF2 relaxation of a slab in our DFT code, 10 runs (116 to 121 atoms): 126 to 355 s each on 16 vCPUs (AMD EPYC, Intel Xeon).", "rev-vdW-DF2 single point on a slab in our DFT code, with a search for lower electronic states, 6 runs (116 to 121 atoms): 25 to 1,002 s each on 16 vCPUs (AMD EPYC, Intel Xeon).", "a search for a fragment's poses with the learned potential PET-MAD (101 atoms): 485 s on 16 vCPUs (AMD EPYC).", "a search for a fragment's poses among spectators with the learned potential PET-MAD (121 atoms): 1,042 s on 16 vCPUs (AMD EPYC).", "r²SCAN+rVV10 single point on a slab in our DFT code, with a search for lower electronic states, 4 runs (116 to 121 atoms): 169 to 554 s each on 16 vCPUs (AMD EPYC, Intel Xeon).", "optB88-vdW single point on a slab in our DFT code, with a search for lower electronic states, 4 runs (116 to 121 atoms): 99 to 228 s each on 16 vCPUs (AMD EPYC, Intel Xeon).", "RPBE single point on a slab in our DFT code, with a search for lower electronic states, 4 runs (116 to 121 atoms): 47 to 186 s each on 16 vCPUs (AMD EPYC, Intel Xeon).", "rev-vdW-DF2 force constants of an adsorbate by finite differences in our DFT code (121 atoms): 1,217 s on 16 vCPUs (Intel Xeon).", "rev-vdW-DF2 relaxation with a molecule's height held in our DFT code, with the learned potential PET-MAD choosing the steps, 2 runs (121 atoms): 83 to 126 s each on 16 vCPUs (AMD EPYC)."]}